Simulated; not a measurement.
{"formula": "MgZnS2", "space_group": "P-4m2", "property": "Raman spectrum", "method": {"name": "harmonic modes at Γ, from force constants, Born charges and Raman tensors by perturbation theory in r²SCAN, with Placzek's formula for a powder's areas at 532 nm and 300 K, off resonance", "program": "The DFT code, with our own scripts for the modes, their symmetries and their areas", "known_error": "In our tests on 40 insulators, half of 110 measured Raman lines were met within 1.4%, and nine in ten within 7%; the line of largest area was the one that is measured strongest in 8 of 10 crystals (whose spectra we took from memory), and no efficiency was set against a measured one."}, "notes": ["Strongest means of largest area. Widths aren't calculated, and a narrow line may stand taller.", "Only a few kinds of bond are examined in naming a mode's motion, so it may also stretch others.", "The remaining notes are on the crystal's structure and ground state.", "The gap in r²SCAN is typically 20 to 30% too narrow, by our tests."], "structure": {"cell": {"a": 3.901, "c": 5.545}, "sites": [["Mg", "1a", 0, 0, 0], ["Zn", "1c", 0.5, 0.5, 0.5], ["S", "2g", 0, 0.5, 0.2626]], "relaxed_in": "r²SCAN", "starting_structure": "a calculated one from the Materials Project"}, "values": {"lines_allowed_by_symmetry": 6, "strongest_line_cm-1": 109, "strongest_line_percent_of_area": 73, "strongest_line_efficiency_1e-9_per_cm_per_sr": 34, "total_efficiency_1e-9_per_cm_per_sr": 46, "lines": [{"frequency_cm-1": 109, "symmetry": "E", "area_percent_of_strongest": 100, "kinetic_energy_and_motion": "Zn 35%, S 35%, Mg 31%"}, {"frequency_cm-1": 238, "symmetry": "B2", "area_percent_of_strongest": 7, "kinetic_energy_and_motion": "Zn 57%, S 33%; stretches Zn–S"}, {"frequency_cm-1": 272, "symmetry": "E", "area_percent_of_strongest": 5, "kinetic_energy_and_motion": "S 75%, Zn 23%; stretches Zn–S"}, {"frequency_cm-1": 310, "symmetry": "A1", "area_percent_of_strongest": 19, "kinetic_energy_and_motion": "S 100%"}, {"frequency_cm-1": 351, "symmetry": "B2", "area_percent_of_strongest": "<1", "kinetic_energy_and_motion": "Mg 75%, S 25%; stretches Mg–S"}, {"frequency_cm-1": 351, "symmetry": "E", "area_percent_of_strongest": 5, "kinetic_energy_and_motion": "Mg 52%, S 48%; stretches Mg–S"}], "optical_modes_by_where_symmetry_allows_them": {"Raman": "A1", "Raman and infrared": "2B2 + 3E"}, "mean_electronic_permittivity": 4.53}, "ground_state": {"method": "r²SCAN", "program": "dft", "energy_above_hull_meV_per_atom": 31, "magnetic_order": "none"}, "notes_on_the_results": {"notes": ["Polar modes are given at their transverse frequencies, with only the Raman area that is scattered within about 15 cm⁻¹ of those. Their longitudinal and oblique waves scatter at other frequencies, up to 423 cm⁻¹, and are left out of the lines, the total and the shares.", "A separate calculation of its harmonic spectrum, by frozen waves, found no imaginary mode at its own wavevectors."]}, "run_times": {"this_property": ["r²SCAN DFPT Γ-point phonons, permittivity and Born charges with their ground state (4 atoms, 96 k-points, further k-points of its own for the field's response): 24 s on 4 vCPUs (Intel Xeon 6975P-C).", "r²SCAN DFPT Raman tensors and χ⁽²⁾ with their ground state (4 atoms, 48 k-points, 700-point k-mesh for the density and further k-points of its own for the field's response): 5 s on one H100 GPU.", "Together these used 96 vCPU-seconds and 5 s of an H100."]}}